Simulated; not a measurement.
{"formula": "La4SiAsTe2", "space_group": "P2/m", "property": "orbital make-up of the electronic states", "method": {"name": "r²SCAN+rVV10, with Löwdin's projections of the states", "program": "our DFT code", "known_error": "In our tests on 61 crystals, our DFT code and VASP agreed within 0.05 eV on a centre and 1 point on a share nine times in ten, but another choice of orbitals often changes a share by 10 to 60% of itself, and typically moves a centre by 0.1 eV, or by 0.3 for an early metal's d and 0.7 for a metal's p."}, "notes": ["Our DFT code projects the states on free atoms' orbitals, made orthogonal by Löwdin's method, and our own script averages over energy, so counts and shares are approximate.", "A shell's centre is the mean energy of the middle 80% of its filled states, over all its element's atoms, and its marks are the means around their 10% and 90% points. Its count includes its share of the bonds, so a formally empty shell has one too.", "Densities of states are of both spins, and are converged to about 5%, except beside narrow peaks and in dips. Those at the Fermi level are averaged over about 0.1 eV, so beside a steep edge they take in its tail.", "The rest of the states lies in shells that aren't named, such as most elements' outer s, or in no orbital, as between the atoms. Most metals' empty p shells aren't projected on, so their neighbours' counts and shares take in part of that weight.", "The d shell of La is wide enough to take in part of the neighbours' states, so its weight in the filled states and at the Fermi level can be too high.", "The f shell of La is empty in the free atom, so its count is mixed in from other states, and its weight in the filled states and at the Fermi level depends much on the projection.", "These states are calculated without spin–orbit coupling, which would split Te 5p."], "structure": {"cell": {"a": 7.707, "b": 4.451, "c": 7.875, "beta": 108.97}, "sites": [["La", "2m", 0.2562, 0, 0.7763], ["La", "2n", 0.239, 0.5, 0.2243], ["Si", "1a", 0, 0, 0], ["As", "1e", 0.5, 0.5, 0], ["Te", "1f", 0, 0.5, 0.5], ["Te", "1g", 0.5, 0, 0.5]], "relaxed_in": "r²SCAN+rVV10", "starting_structure": "a calculated one from the Alexandria database"}, "values": {"filled_shells": {"La 5d": {"electrons_per_atom": 2.0, "centre_eV": null, "lower_mark_eV": null, "upper_mark_eV": -0.7}, "La 4f": {"electrons_per_atom": 0.2, "centre_eV": -2.01, "lower_mark_eV": -4.8, "upper_mark_eV": -0.6}, "Si 3p": {"electrons_per_atom": 3.1, "centre_eV": -1.31, "lower_mark_eV": -2.1, "upper_mark_eV": -1.0}, "As 4s": {"electrons_per_atom": 1.5, "centre_eV": -10.43, "lower_mark_eV": -10.5, "upper_mark_eV": -10.4}, "As 4p": {"electrons_per_atom": 3.8, "centre_eV": -2.43, "lower_mark_eV": -3.3, "upper_mark_eV": -2.0}, "Te 5s": {"electrons_per_atom": 1.6, "centre_eV": -11.75, "lower_mark_eV": -11.9, "upper_mark_eV": -11.6}, "Te 5p": {"electrons_per_atom": 4.4, "centre_eV": -3.48, "lower_mark_eV": -4.2, "upper_mark_eV": -2.4}}, "states_at_the_fermi_level_per_eV_per_atom": 0.31, "mean_states_per_eV_per_atom_in_ranges_from_the_fermi_level": {"−1.5 to 0 eV": 0.52, "−0.3 to 0 eV": 0.25, "0 to 0.3 eV": 0.43, "0 to 1.5 eV": 0.72}, "shares_at_the_fermi_level_percent": {"La 5d": 76, "La 4f": 9, "Te 5p": 5, "Si 3p": 4, "As 4p": 2, "the rest": 4}, "states_at_the_fermi_level_per_eV_per_atom_of_its_element": {"La 5d": 0.46, "La 4f": 0.057, "Si 3p": 0.11, "As 4s": 0.001, "As 4p": 0.048, "Te 5s": 0.001, "Te 5p": 0.057}}, "ground_state": {"method": "r²SCAN+rVV10", "program": "our DFT code", "energy_above_hull_meV_per_atom": 0, "magnetic_order": "none"}, "notes_on_the_results": {"notes": ["Part of La 5d lies far down, among the s bands, which pull its lower mark down to −7.6 eV, and can pull its centre too, which comes out at −2.64 eV, so neither is given as a value.", "Energies are from the Fermi level, and states are counted down to −12 eV, or −17 for La 5d, Si 3p, As 4s, As 4p, Te 5s and Te 5p. A shell may have gaps between its marks, so its centre is a mean and needn't be a level. Weight in a distant band can pull a mark far out, and the centre too.", "Within 1.5 eV of the Fermi level the density of states, per eV and atom and averaged over about 0.1 eV, is highest (1.53) at the upper end of that range. Within 1.5 eV of the Fermi level it is lowest (0.058) at −0.70 eV."]}, "run_times": {"this_property": ["Our DFT code, r²SCAN+rVV10 single point with density of states (8 atoms, 200 k-points, 1,215-point k-mesh for the density of states): 34 s on 16 vCPUs (AMD EPYC)."]}}